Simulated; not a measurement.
{"material": "amorphous SiO₂/largely crystalline HfO₂ with an oxide layer of 75% Li and 25% Ta", "family": "dipole layers between amorphous silica and largely crystalline hafnia", "design": {"dopant": "Ta", "codopant": "Li", "share": 75}, "added_cations_1e14_per_cm2": {"Li": 5.44, "Ta": 1.81}, "method": "Learned potentials made this structure. NEP89 quenched the two films, and PET-MAD relaxed them, and then, with every mass set to 25 u, melted the middle of the stack at 5000 K, held it at 3200 K for 4.5 ps, cooled it to 1400 K in 9 ps and then to 100 K, and relaxed it. r²SCAN at 500 eV (PAW, Γ point, dipole correction) then relaxed it for up to 12 steps, towards 0.12 eV/Å. Atoms tagged 0 stayed where the potentials put them, and those tagged 2 moved as one body. The undoped stacks' and crystalline oxides' values were calculated beforehand in the DFT code, with the same PAW files. A threshold shift is the vacuum step of a blank, which is the same stack with a layer of HfO₂, less this stack's.", "check_against_measurements": "This method missed its check: for six elements, differences between mean shifts were 0.32 V off, where 0.25 was allowed and predicting no change gives 0.44. That supports a large change's direction, and not its size. The other quantities are unchecked. No measured shift was compared for Li.", "limits": "There is no silicon channel, gate metal or fixed charge, and the layer was put at the interface by hand. The potentials have no explicit long-range electrostatics. PET-MAD's energies favour large dipoles more than r²SCAN's do, so it probably exaggerates differences between layers. The slab's free faces can set its gap. The melt's height is fixed by an assumed volume for each oxide, which the added thickness mostly repeats.", "note": "This is one small glass. Its step scatters from glass to glass by 0.6 to 1.2 V, depending on the layer, so only the mean of many is a prediction. A state's shares are as the DFT code divides it among the atoms, and another division would give other shares.", "zero_of_the_shifts": "The blank only adds HfO₂ to HfO₂, which should shift nothing, yet its vacuum step lies 0.26 ± 0.05 V from that of the stack with no layer, for an unknown cause. So the zero of these shifts is unsure by about that much, and those from the blank were mostly more negative than the measured ones.", "threshold_shift_of_all_cells_V": {"mean": -0.899, "standard_error": 0.077, "cells": 127, "mean_from_the_stack_with_no_layer": -0.644}, "r2SCAN": {"vacuum_step_hafnia_less_silica_eV": -0.477, "slab_gap_eV": 4.249, "highest_filled_state_shares": {"O": 0.94, "Si": 0.0, "Hf": 0.03, "Li": 0.02, "Ta": 0.01}, "lowest_empty_state_shares": {"O": 0.39, "Si": 0.0, "Hf": 0.61, "Li": 0.0, "Ta": 0.0}, "threshold_shift_V": -0.521, "largest_force_left_eV_per_angstrom": 0.115, "dopants": {"Li": {"effective_coordination_number": 3.28, "oxygen_bond_angstrom": 1.997, "share_of_its_oxygens_on_Si": 0.43, "share_of_its_oxygens_on_Hf": 0.57}, "Ta": {"effective_coordination_number": 4.7, "oxygen_bond_angstrom": 1.934, "share_of_its_oxygens_on_Si": 0.18, "share_of_its_oxygens_on_Hf": 0.64}}, "Si_O_Si_bridges": 46, "oxygens_on_one_Si": 5, "O_O_bonds": 0}, "structure_from_the_learned_potentials": {"cell_angstrom": [10.5, 10.5, 28.0], "elements": "O O Si Si Si Si O Si O O O Si O O O O O O O O Si Si Si Si O O O O O O O Si O O O O O O Si O Si O O O Si Si Si Si O O Si Si Si O O O Si O O O O O O Si Si Si O O O O O O Hf O O O Hf O Hf O O Hf Hf O Hf O O O O Hf O Hf Hf O O O O O O O O O O O O O O O O Hf O O Hf Hf O Hf O O O O Hf Hf Hf O Hf Hf Hf Hf O O O O O O Hf O O O O Hf Hf O O Hf O O Li Ta O O Li O Li O O Li O Li Ta Li", "tags": "0100001111100111010100100100001000100110110110111110111110110001001100001121112222212221222111221122212121111112122221121212122112112221121121211111111111111111", "positions_angstrom": [[1.488, 1.186, 6.994], [3.704, 1.415, 10.07], [5.208, 3.607, 6.338], [2.001, 6.512, 8.559], [0.108, 1.765, 7.688], [2.524, 10.424, 6.768], [0.217, 3.76, 11.267], [7.909, 0.972, 11.974], [3.11, 3.397, 11.666], [4.775, 9.62, 10.235], [6.824, 2.172, 12.09], [10.142, 4.735, 7.988], [2.964, 9.984, 8.287], [9.508, 8.779, 10.929], [4.677, 7.433, 11.47], [8.063, 0.116, 13.33], [0.076, 7.246, 5.194], [8.173, 7.859, 13.045], [6.92, 10.474, 6.206], [6.124, 9.394, 12.61], [5.449, 0.636, 6.54], [6.545, 5.991, 6.479], [4.054, 4.726, 11.518], [3.738, 6.014, 6.203], [5.057, 3.62, 7.954], [6.615, 3.812, 9.979], [7.717, 6.801, 5.723], [5.443, 2.107, 5.861], [2.614, 6.814, 5.37], [1.752, 9.341, 5.836], [2.325, 7.163, 9.966], [5.653, 4.68, 9.017], [9.348, 0.839, 7.179], [1.266, 7.563, 7.562], [6.968, 8.14, 10.42], [9.539, 5.99, 7.167], [3.376, 6.123, 7.788], [3.723, 5.187, 17.209], [9.465, 4.804, 10.945], [9.103, 8.836, 6.309], [5.66, 8.699, 11.252], [0.065, 1.815, 9.303], [10.342, 3.314, 7.208], [9.379, 1.618, 11.712], [6.767, 3.704, 11.585], [9.23, 7.217, 6.123], [3.016, 1.787, 11.476], [7.366, 9.085, 13.886], [4.424, 5.115, 9.991], [9.215, 4.609, 9.347], [0.122, 2.165, 10.888], [4.172, 0.146, 9.165], [3.047, 7.37, 11.423], [8.191, 4.412, 11.868], [9.867, 6.277, 11.443], [0.252, 7.713, 13.422], [9.572, 7.658, 12.279], [7.96, 9.428, 8.403], [1.447, 1.345, 11.326], [7.65, 0.163, 10.603], [6.523, 4.466, 5.912], [3.907, 4.44, 5.775], [3.986, 0.092, 6.02], [8.102, 9.22, 10.031], [1.427, 7.761, 5.946], [8.323, 10.082, 6.977], [5.47, 4.426, 12.27], [2.976, 5.819, 12.095], [5.176, 6.732, 6.012], [1.083, 5.178, 8.599], [6.45, 5.825, 8.13], [5.37, 0.556, 8.16], [7.32, 1.856, 18.591], [2.889, 2.585, 15.583], [7.426, 4.308, 20.984], [2.362, 8.662, 12.001], [4.592, 7.232, 15.354], [7.046, 8.696, 17.811], [7.427, 8.089, 22.362], [0.432, 6.842, 20.781], [3.927, 4.314, 20.993], [5.677, 5.425, 21.267], [3.925, 8.092, 22.368], [9.409, 8.175, 18.547], [5.677, 0.18, 21.275], [0.427, 4.313, 20.993], [9.176, 1.543, 22.755], [7.481, 3.404, 17.051], [2.176, 1.548, 22.763], [3.926, 2.844, 22.386], [5.677, 1.545, 22.753], [0.541, 6.971, 18.603], [7.659, 7.12, 18.727], [8.479, 9.288, 15.254], [2.177, 9.24, 22.799], [2.177, 3.992, 22.806], [2.393, 9.935, 15.226], [0.325, 0.132, 17.169], [9.173, 3.988, 22.804], [0.43, 9.567, 20.983], [3.919, 1.595, 20.8], [5.369, 2.96, 18.295], [2.175, 6.798, 22.746], [3.818, 0.231, 17.262], [7.425, 1.59, 20.798], [9.153, 2.961, 18.929], [1.465, 4.906, 14.844], [5.695, 5.911, 18.984], [9.296, 5.662, 19.127], [5.887, 4.681, 17.226], [5.641, 5.552, 15.441], [3.915, 6.843, 20.782], [8.745, 9.72, 17.218], [0.429, 8.09, 22.368], [5.679, 9.236, 22.794], [2.177, 0.186, 21.28], [7.427, 9.563, 20.976], [2.217, 8.15, 18.776], [0.84, 7.958, 16.6], [3.925, 9.567, 20.983], [2.123, 9.616, 17.327], [0.427, 2.843, 22.387], [3.908, 1.577, 18.683], [9.178, 6.793, 22.735], [0.329, 1.664, 18.581], [9.177, 5.424, 21.267], [2.176, 5.43, 21.272], [3.725, 6.687, 18.656], [5.71, 0.529, 19.199], [5.68, 3.99, 22.805], [2.261, 2.793, 18.362], [2.058, 0.366, 19.136], [5.675, 6.796, 22.733], [0.428, 1.595, 20.8], [7.427, 2.841, 22.383], [2.1, 5.628, 19.208], [9.102, 0.436, 19.105], [9.176, 9.233, 22.792], [7.526, 0.743, 17.027], [9.22, 4.355, 17.481], [9.178, 0.18, 21.276], [2.759, 7.202, 14.688], [7.425, 6.837, 20.779], [2.011, 4.021, 16.724], [3.453, 1.131, 12.879], [4.258, 7.96, 17.165], [7.588, 6.524, 15.259], [0.641, 6.608, 15.171], [0.174, 3.005, 16.921], [9.422, 6.037, 15.148], [5.528, 9.777, 17.596], [7.626, 5.88, 17.189], [1.664, 4.591, 12.976], [0.683, 1.351, 14.07], [6.201, 8.284, 14.788], [2.043, 8.647, 13.793], [0.556, 5.548, 17.12], [1.07, 9.587, 11.11], [2.392, 1.144, 14.507], [9.55, 0.412, 14.506]]}, "structure_after_r2SCAN": {"cell_angstrom": [10.5, 10.5, 28.0], "elements": "O O Si Si Si Si O Si O O O Si O O O O O O O O Si Si Si Si O O O O O O O Si O O O O O O Si O Si O O O Si Si Si Si O O Si Si Si O O O Si O O O O O O Si Si Si O O O O O O Hf O O O Hf O Hf O O Hf Hf O Hf O O O O Hf O Hf Hf O O O O O O O O O O O O O O O O Hf O O Hf Hf O Hf O O O O Hf Hf Hf O Hf Hf Hf Hf O O O O O O Hf O O O O Hf Hf O O Hf O O Li Ta O O Li O Li O O Li O Li Ta Li", "tags": "0100001111100111010100100100001000100110110110111110111110110001001100001121112222212221222111221122212121111112122221121212122112112221121121211111111111111111", "positions_angstrom": [[1.488, 1.186, 6.994], [3.742, 1.379, 10.127], [5.208, 3.607, 6.338], [2.001, 6.512, 8.559], [0.108, 1.765, 7.688], [2.524, 10.424, 6.768], [0.215, 3.784, 11.238], [7.91, 0.981, 11.938], [3.128, 3.377, 11.652], [4.671, 9.512, 10.15], [6.822, 2.173, 12.104], [10.142, 4.735, 7.988], [2.964, 9.984, 8.287], [9.389, 8.807, 10.849], [4.638, 7.452, 11.596], [8.098, 0.066, 13.243], [0.076, 7.246, 5.194], [7.884, 7.837, 12.843], [6.92, 10.474, 6.206], [6.044, 9.6, 12.451], [5.449, 0.636, 6.54], [6.545, 5.991, 6.479], [4.05, 4.718, 11.508], [3.738, 6.014, 6.203], [5.057, 3.62, 7.954], [6.604, 3.796, 9.974], [7.717, 6.801, 5.723], [5.443, 2.107, 5.861], [2.614, 6.814, 5.37], [1.752, 9.341, 5.836], [2.343, 7.151, 9.952], [5.653, 4.68, 9.017], [9.348, 0.839, 7.179], [1.266, 7.563, 7.562], [6.869, 8.18, 10.357], [9.539, 5.99, 7.167], [3.376, 6.123, 7.788], [3.254, 5.274, 16.855], [9.432, 4.799, 10.916], [9.103, 8.836, 6.309], [5.577, 8.714, 11.212], [0.1, 1.802, 9.302], [10.342, 3.314, 7.208], [9.39, 1.623, 11.681], [6.756, 3.693, 11.583], [9.23, 7.217, 6.123], [3.047, 1.755, 11.54], [7.158, 9.109, 13.724], [4.434, 5.134, 9.988], [9.194, 4.577, 9.319], [0.146, 2.174, 10.886], [4.172, 0.146, 9.165], [3.006, 7.363, 11.431], [8.184, 4.386, 11.854], [9.737, 6.316, 11.33], [-0.022, 7.874, 13.258], [9.327, 7.684, 12.145], [7.96, 9.428, 8.403], [1.464, 1.366, 11.364], [7.615, 0.241, 10.529], [6.523, 4.466, 5.912], [3.907, 4.44, 5.775], [3.986, 0.092, 6.02], [8.008, 9.268, 10.006], [1.427, 7.761, 5.946], [8.323, 10.082, 6.977], [5.468, 4.434, 12.259], [2.94, 5.792, 12.045], [5.176, 6.732, 6.012], [1.083, 5.178, 8.599], [6.45, 5.825, 8.13], [5.37, 0.556, 8.16], [6.776, 1.891, 18.181], [2.906, 2.811, 15.491], [6.911, 4.312, 20.567], [2.303, 8.678, 11.924], [4.155, 7.377, 15.016], [6.508, 8.676, 17.519], [6.912, 8.093, 21.946], [-0.084, 6.847, 20.365], [3.411, 4.318, 20.577], [5.162, 5.429, 20.851], [3.409, 8.096, 21.952], [8.894, 8.141, 18.197], [5.162, 0.185, 20.859], [-0.089, 4.317, 20.577], [8.661, 1.548, 22.339], [6.961, 3.387, 16.628], [1.66, 1.552, 22.346], [3.411, 2.848, 21.97], [5.161, 1.55, 22.337], [0.037, 6.957, 18.226], [7.141, 7.056, 18.313], [8.159, 9.138, 15.099], [1.661, 9.245, 22.383], [1.661, 3.997, 22.39], [2.144, 9.75, 14.936], [-0.155, 0.105, 16.757], [8.658, 3.993, 22.388], [-0.086, 9.571, 20.567], [3.404, 1.599, 20.384], [4.891, 3.036, 17.984], [1.66, 6.802, 22.33], [3.229, 0.517, 16.633], [6.91, 1.595, 20.381], [8.643, 2.932, 18.494], [1.078, 4.839, 14.547], [5.216, 5.935, 18.547], [8.784, 5.622, 18.714], [5.384, 4.706, 16.786], [5.126, 5.676, 15.062], [3.399, 6.847, 20.366], [8.22, 9.709, 16.996], [-0.087, 8.095, 21.951], [5.163, 9.24, 22.378], [1.661, 0.19, 20.864], [6.911, 9.567, 20.56], [1.693, 8.158, 18.465], [0.409, 7.93, 16.285], [3.409, 9.572, 20.567], [1.66, 9.55, 16.952], [-0.089, 2.848, 21.971], [3.402, 1.689, 18.278], [8.662, 6.798, 22.318], [-0.145, 1.663, 18.163], [8.661, 5.428, 20.85], [1.661, 5.435, 20.855], [3.225, 6.744, 18.272], [5.124, 0.546, 18.757], [5.164, 3.994, 22.389], [1.715, 2.84, 18.096], [1.631, 0.361, 18.694], [5.159, 6.8, 22.317], [-0.087, 1.6, 20.384], [6.911, 2.846, 21.967], [1.607, 5.631, 18.787], [8.61, 0.442, 18.713], [8.66, 9.238, 22.376], [6.916, 0.684, 16.682], [8.734, 4.316, 17.062], [8.663, 0.184, 20.86], [2.33, 7.114, 14.388], [6.909, 6.841, 20.363], [1.604, 4.035, 16.405], [3.526, 1.127, 12.937], [3.694, 8.117, 16.823], [7.204, 6.54, 14.812], [0.265, 6.555, 14.86], [-0.27, 2.992, 16.536], [9.054, 6.005, 14.632], [5.145, 9.92, 17.13], [7.164, 5.857, 16.728], [1.616, 4.445, 12.815], [0.891, 1.456, 14.172], [5.844, 8.364, 14.511], [1.674, 8.636, 13.588], [0.036, 5.538, 16.739], [0.965, 9.598, 11.115], [2.561, 1.105, 14.643], [9.734, 0.326, 14.534]]}, "run_times": ["melt and quench of 2 cells with the learned potential PET-MAD, 64 runs (160 atoms): 2,686 to 5,239 s each on 4 vCPUs (AMD EPYC, Intel Xeon).", "r²SCAN relaxation, 127 runs (160 atoms): 99 to 911 s each on 16 vCPUs (AMD EPYC, Intel Xeon).", "HSE06 single point, 3 runs (160 atoms): 622 to 738 s each on 16 vCPUs (Intel Xeon)."]}